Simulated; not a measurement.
{"formula": "UCoSiC", "space_group": "P4/nmm", "property": "electric field gradients and quadrupole couplings", "method": {"name": "r²SCAN", "program": "dft", "known_error": "In our tests on 74 crystals, none a known magnet or with a U, 83 quadrupole couplings lay typically 10% from the measured ones, but small ones can be far off, and in four salts with nearly degenerate d orbitals Fe's Mössbauer splittings were mostly 1.6 to 3 times too large."}, "notes": ["The gradients are for atoms at rest. Vzz is the tensor's principal value of largest size. A coupling is the size of eQVzz/h, for the isotope's tabulated quadrupole moment Q (Stone, IAEA, INDC(NDS)-0833, 2021).", "Spin–orbit coupling is left out, which can move the gradients at and beside U. In our tests it moved some heavy elements' by next to nothing, and Bi's in Bi₂Se₃ by over half.", "The gradients are those of the magnetic state, whose order, uneven filling of the orbitals or slight distortion can give a site a gradient or an asymmetry that the structure's symmetry forbids. Where it makes a site's atoms differ, the largest is given. An NQR line leaves out the hyperfine field of that order, which would split it.", "The remaining notes are on the crystal's structure and ground state.", "r²SCAN puts the magnetic metals Cr, Fe and Co too low in energy beside many of their compounds, so one that has been made can seem unstable, most of all where that element is among its competing phases.", "A partly filled 5f shell has several states in r²SCAN, and a calculation can end in one that is up to 0.1 eV per atom above the lowest, with another gap and another ranking of the magnetic orders. In our tests, r²SCAN's volumes for metals with moments on uranium ran from 4% too small to 7% too large. In our tests against measurement, r²SCAN bound uranium's carbides too weakly, by 0.05 to 0.3 eV per atom, and most where they have least carbon.", "DFT can miss strong correlation in the 5f bands of uranium, so the real states at the Fermi level may be quite different.", "r²SCAN can give a metal moments that are too large, or that the real one lacks, and can choose the wrong order."], "caution": "Some of these results are doubtful; see the notes after them.", "structure": {"origin_choice": 2, "cell": {"a": 3.691, "c": 8.081}, "sites": [["U", "2c", 0.25, 0.25, 0.335], ["Co", "2a", 0.75, 0.25, 0], ["Si", "2c", 0.25, 0.25, 0.8492], ["C", "2c", 0.25, 0.25, 0.618]], "relaxed_in": "r²SCAN", "starting_structure": "a calculated one from the Alexandria database"}, "values": {"sites": {"U": {"Vzz_1e21_V_per_m2": null}, "Co": {"Vzz_1e21_V_per_m2": -1.33, "asymmetry": 0.19, "Vzz_axis": "at 58° to its shortest bond (to Si)", "isotope": "59Co", "quadrupole_coupling_size_MHz": 13.5, "highest_NQR_line_MHz": 2.88}, "Si": {"Vzz_1e21_V_per_m2": -0.61, "asymmetry": 0.51}, "C": {"Vzz_1e21_V_per_m2": -0.6, "asymmetry": 0.61}}}, "ground_state": {"method": "r²SCAN", "program": "dft", "energy_above_hull_meV_per_atom": 24, "magnetic_order": "antiferromagnetic"}, "notes_on_the_results": {"notes": ["In 10²¹ V/m², Vzz comes out as +6.06 (asymmetry 0.24) at U. That isn't given as a value, since the f shell may be partly filled, and this calculation can't be relied on for which of its orbitals are filled.", "By Löwdin's projections, Co's d orbitals hold 7.98 electrons, and dxy + dx²−y² − (dxz + dyz)/2 − dz² is −0.06, with z along the axis of Vzz. These counts move charge from anions to cations, so they compare only between sites with like neighbours, and to about 0.03 electron. A positive imbalance makes Vzz more positive, but uneven p orbitals, which aren't counted, often outweigh it.", "At Si and C, a coarser mesh of k-points may change the gradient by up to a quarter, or by 0.04 × 10²¹ V/m² where it is small.", "The remaining notes are on the crystal's structure and ground state.", "The ground state's moments on uranium are the spins alone, without the orbital moments that spin–orbit coupling brings. The real moments on uranium, and their order, may be quite different, and in many such metals they vanish.", "A distortion to a lower symmetry strains the crystal by up to 1.1% and shifts atoms by up to 0.03 Å, which is averaged out in the structure that is given.", "Spin–orbit coupling takes the ground state's density of states at the Fermi level from 0.12 to 0.24 per eV per atom."]}, "run_times": {"this_property": ["r²SCAN single point with electric field gradients (16 atoms, 864 k-points, spin-polarised): 20 min on 32 vCPUs (Intel Xeon).", "r²SCAN single point with electric field gradients (16 atoms, 400 k-points, spin-polarised): 11 min on 16 vCPUs (Intel Xeon).", "r²SCAN single point (16 atoms, 400 k-points, spin-polarised): 12 min on 16 vCPUs (Intel Xeon).", "Together these used 17 vCPU-hours."]}}